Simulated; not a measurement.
{"formula": "Nb2MoRu", "space_group": "P4/mmm", "property": "orbital make-up of the electronic states", "method": {"name": "r²SCAN, with Löwdin's projections of the states", "program": "our DFT code", "known_error": "In our tests on 61 crystals, our DFT code and VASP agreed within 0.05 eV on a centre and 1 point on a share nine times in ten, but another choice of orbitals often changes a share by 10 to 60% of itself, and typically moves a centre by 0.1 eV, or by 0.3 for an early metal's d and 0.7 for a metal's p."}, "notes": ["Our DFT code projects the states on free atoms' orbitals, made orthogonal by Löwdin's method, and our own script averages over energy, so counts and shares are approximate.", "A shell's centre is the mean energy of the middle 80% of its filled states, over all its element's atoms, and its marks are the means around their 10% and 90% points. Its count includes its share of the bonds, so a formally empty shell has one too.", "Energies are from the Fermi level, and states are counted down to −12 eV, or −17 for Nb 4d and Mo 4d. A shell may have gaps between its marks, so its centre is a mean and needn't be a level. Weight in a distant band can pull a mark far out, and the centre too.", "Densities of states are of both spins, and are converged to about 5%, except beside narrow peaks and in dips. Those at the Fermi level are averaged over about 0.1 eV, so beside a steep edge they take in its tail.", "The rest of the states lies in shells that aren't named, such as most elements' outer s, or in no orbital, as between the atoms. Most metals' empty p shells aren't projected on, so their neighbours' counts and shares take in part of that weight."], "values": {"filled_shells": {"Nb 4d": {"electrons_per_atom": 4.0, "centre_eV": -2.89, "lower_mark_eV": -4.7, "upper_mark_eV": -1.0}, "Mo 4d": {"electrons_per_atom": 5.3, "centre_eV": -2.42, "lower_mark_eV": -4.4, "upper_mark_eV": -0.8}, "Ru 4d": {"electrons_per_atom": 7.2, "centre_eV": -3.23, "lower_mark_eV": -4.6, "upper_mark_eV": -1.5}}, "states_at_the_fermi_level_per_eV_per_atom": 0.35, "mean_states_per_eV_per_atom_in_ranges_from_the_fermi_level": {"−1.5 to 0 eV": 0.74, "−0.3 to 0 eV": 0.37, "0 to 0.3 eV": 0.42, "0 to 1.5 eV": 1.07}, "shares_at_the_fermi_level_percent": {"Nb 4d": 41, "Ru 4d": 22, "Mo 4d": 21, "the rest": 16}, "states_at_the_fermi_level_per_eV_per_atom_of_its_element": {"Nb 4d": 0.29, "Mo 4d": 0.3, "Ru 4d": 0.3}}, "structure": {"cell": {"a": 4.51, "c": 3.183}, "sites": [["Nb", "2e", 0, 0.5, 0.5], ["Mo", "1a", 0, 0, 0], ["Ru", "1c", 0.5, 0.5, 0]], "relaxed_in": "r²SCAN", "starting_structure": "a calculated one from the Open Quantum Materials Database"}, "ground_state": {"method": "r²SCAN", "program": "our DFT code", "energy_above_hull_meV_per_atom": 0, "magnetic_order": "none"}, "notes_on_the_results": {"notes": ["Within 1.5 eV of the Fermi level the density of states, per eV and atom and averaged over about 0.1 eV, is highest (1.65) at +1.15 eV. Within 1.5 eV of the Fermi level it is lowest (0.35) at −0.05 eV."]}, "run_times": {"this_property": ["Our DFT code, r²SCAN single point with density of states (4 atoms, 704 k-points, 4,725-point k-mesh for the density of states): 18 s on 4 vCPUs (AMD EPYC)."]}}